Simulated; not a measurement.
{"formula": "BaRh2Al3", "space_group": "Cmcm", "property": "plasma frequency and Fermi velocity", "method": {"name": "r²SCAN", "program": "The DFT code and BoltzTraP2 26.3.1", "known_error": "In our tests on 28 metals, its plasma frequencies missed the measured ones by 13% in the median and were mostly too high, most of all in the magnets Fe and FeSn, at 1.7 and 2.6 times the measured."}, "notes": ["BoltzTraP2 interpolated the bands from 383 irreducible k-points. The sums over the Fermi surface are at 300 K, without spin–orbit coupling. The plasma frequency is Drude's, unscreened. All electrons are taken to have one mean free path λ, which isn't calculated. Correlations that make electrons heavier are left out."], "structure": {"cell": {"a": 10.908, "b": 7.659, "c": 5.644}, "sites": [["Ba", "4c", 0, 0.1405, 0.25], ["Rh", "8e", 0.3125, 0, 0], ["Al", "4c", 0, 0.5727, 0.25], ["Al", "8g", 0.2085, 0.7753, 0.25]], "relaxed_in": "r²SCAN", "starting_structure": "a calculated one from the Alexandria database"}, "values": {"plasma_frequency_eV": 3.11, "rms_fermi_velocity_1e5_m_per_s": 3.98, "resistivity_times_mean_free_path_1e-16_ohm_m2": 21.8, "lowest_plasma_frequency_eV": 2.84, "highest_plasma_frequency_eV": 3.26, "resistivity_times_mean_free_path_along_best_axis_1e-16_ohm_m2": 20.0, "resistivity_times_mean_free_path_along_worst_axis_1e-16_ohm_m2": 25.8}, "ground_state": {"method": "r²SCAN", "program": "dft", "energy_above_hull_meV_per_atom": 67, "magnetic_order": "none"}, "notes_on_the_results": {"notes": ["The plasma frequency is 3.26 eV along c, 3.22 along a and 2.84 along b, with a root mean square of 3.11. On their own k-mesh, these sums have 0.46 states per eV and atom at the Fermi level.", "The resistivity times λ is 20.0 × 10⁻¹⁶ Ω m² along c, 20.3 along a and 25.8 along b, with a harmonic mean of 21.8."]}, "run_times": {"this_property": ["r²SCAN single point with band energies, 5 runs (12 atoms, 192 k-points): from 9 s (bands at 63 k-points) to 21 s (bands at 320 k-points) on 16 vCPUs (AMD EPYC), summing to 82 s.", "BoltzTraP2, band interpolation and Boltzmann transport, 3 runs (12 atoms, 6 bands): from 3 s (63 irreducible k-points) to 4 s (383 irreducible k-points) on 4 vCPUs (AMD EPYC), summing to 10 s.", "Together these used 23 vCPU-minutes."]}}